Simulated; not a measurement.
{"formula": "SrPu4O12", "space_group": "C2/m", "property": "orbital make-up of the electronic states", "method": {"name": "r²SCAN+U (U = 1 eV on Pu), with Löwdin's projections of the states", "program": "dft", "known_error": "We haven't tested it with a U on an f shell, and without a U another choice of orbitals often changes a share by 10 to 60% of itself, and typically moves a centre by 0.1 eV, or by 0.3 for an early metal's d and 0.7 for a metal's p."}, "notes": ["The DFT code projects the states on free atoms' orbitals, made orthogonal by Löwdin's method, and our own script averages over energy, so counts and shares are approximate.", "A shell's centre is the mean energy of the middle 80% of its filled states, over all its element's atoms, and its marks are the means around their 10% and 90% points. Its count includes its share of the bonds, so a formally empty shell has one too.", "What a shell has below the lowest energy that is counted, as in the 2s bands of N, O and F, is left out, so its count can be short.", "Energies are from the valence-band top, and states are counted down to −12 eV. A shell may have gaps between its marks, so its centre is a mean and needn't be a level. Weight in a distant band can pull a mark far out, and the centre too.", "The U lowers the filled states of the shell that it acts on and raises the empty ones, so these figures depend on its size.", "In reality the 5f states of Pu are much changed by spin–orbit coupling and by correlation, which are left out, so their figures are only a rough guide.", "The shares of the highest filled and the lowest empty state are means over any states that are degenerate with them. Those within 0.3 eV can differ, since a flatter band nearby can outweigh that state.", "The rest of the states lies in shells that aren't named, such as most elements' outer s, or in no orbital, as between the atoms. Most metals' empty p shells aren't projected on, so their neighbours' counts and shares take in part of that weight.", "The empty d shell of Sr is projected on for the shares, and not for the counts.", "The d shells of Sr and Pu are wide enough to take in part of the neighbours' states, so their weight in the filled states can be too high.", "The remaining notes are on the crystal's structure and ground state.", "r²SCAN+U can choose the wrong magnetic order, or give one to a crystal that really has none.", "With a U, an order of the f orbitals can distort a crystal far more than it really does."], "caution": "The crystal's structure or ground state is in some doubt; see the notes after the results.", "values": {"filled_shells": {"Pu 6d": {"electrons_per_atom": 1.4, "centre_eV": -3.83, "lower_mark_eV": -4.9, "upper_mark_eV": -2.3}, "Pu 5f": {"electrons_per_atom": 4.8, "centre_eV": -2.1, "lower_mark_eV": -3.8, "upper_mark_eV": -0.6}, "O 2p": {"electrons_per_atom": 4.5, "centre_eV": -3.02, "lower_mark_eV": -4.6, "upper_mark_eV": -1.3}}, "shares_within_0.3_eV_of_the_valence_band_top_percent": {"Pu 5f": 55, "O 2p": 39, "Pu 6d": 1, "Sr 4d": 1, "the rest": 4}, "shares_within_0.3_eV_of_the_conduction_band_bottom_percent": {"Pu 5f": 82, "O 2p": 14, "Pu 6d": 1, "the rest": 3}, "shares_of_the_highest_filled_state_percent": {"O 2p": 48, "Pu 5f": 47, "the rest": 4}, "shares_of_the_lowest_empty_state_percent": {"Pu 5f": 90, "O 2p": 6, "Pu 6d": 2, "Sr 4d": 1, "the rest": 1}, "other_spins_edge_below_the_valence_band_top_eV": 0.9, "other_spins_edge_above_the_conduction_band_bottom_eV": 0.7, "top_and_bottom_have_opposite_spins": false}, "structure": {"cell": {"a": 11.601, "b": 8.316, "c": 8.298, "beta": 134.05}, "sites": [["Sr", "2a", 0, 0, 0], ["Pu", "4e", 0.25, 0.25, 0], ["Pu", "4f", 0.25, 0.25, 0.5], ["O", "4i", 0.2324, 0, 0.4316], ["O", "4i", 0.2445, 0, 0.0512], ["O", "8j", 0.0197, 0.2461, 0.821], ["O", "8j", 0.2152, 0.2103, 0.6808]], "relaxed_in": "r²SCAN+U (U = 1 eV on Pu)", "starting_structure": "a calculated one from the Alexandria database"}, "ground_state": {"method": "r²SCAN+U", "program": "dft", "energy_above_hull_meV_per_atom": 168, "magnetic_order": "ferromagnetic"}, "notes_on_the_results": {"notes": ["The remaining notes are on the crystal's structure and ground state.", "The crystal's relaxation moved far from the starting structure.", "The crystal's relaxation began in space group I4/mmm with 17 atoms in the primitive cell, and didn't keep that symmetry.", "The ground state's moments on plutonium are the spins alone, without the orbital moments that spin–orbit coupling brings. The real moments on plutonium, and their order, may be quite different, or they may vanish.", "The electrons with a U may settle in several states, and this is the lowest that a search found in this cell."]}, "run_times": {"this_property": ["r²SCAN+U single point with density of states, 2 runs (17 atoms, 5×5×5 k-mesh, 10×10×10 k-mesh for the density of states, spin-polarised): 2.7 to 4.5 min each on 16 vCPUs (Intel Xeon).", "Of these, the runs added for the analysis of the shells (methods run: r²SCAN+U) used 72 vCPU-minutes.", "Of these, the runs added for the analysis of the band edges (methods run: r²SCAN+U) used 43 vCPU-minutes.", "A calculation may also rest on runs that weren't added for it."]}}